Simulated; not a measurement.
{"property": "migration barrier, by several methods", "host": "La2O3", "host_structure": "hexagonal", "defect": "interstitial As", "charge": 3, "unpaired_electrons": 0, "definition": "The highest point of the lowest path that was found on which the guest can travel without end in at least one direction, counted from the defect's lowest form (a form is a relaxed local minimum), at a fixed charge and spin. As for diffusion in equilibrium, the path needn't pass through that form, though a guest that starts there has to get out of it first. The guest may take a host atom's site while that atom stays beside it (within 3.3 Å for the lowest form, unless the path has a lower one, and about 4.7 Å on the way, or 0.3 Å more in the larger cell). It leaves out the energy to form the defect, and any trapping at others. That path is r²SCAN's, for travel within the (0 0 1) plane. A rough first look in r²SCAN tried the charges +5, +3, +1 and −1. This one was taken as the lowest of those over part of the gap. It needn't be the stable one at a given Fermi level.", "in_every_method": "The structures are r²SCAN's, in fixed supercells on the host's r²SCAN lattice, and the other methods' values are at those. A method shares the doubts of those that it builds on. There is no zero-point, thermal or spin–orbit term, and the two functionals have no added dispersion term. The values are for supercells with no spin polarisation, and a state with opposite moments on two parts of the defect can be lower. A charged cell has a uniform background, and no correction, which would nearly cancel in a barrier.", "check_against_measurements": "The only measured barriers of interstitials in oxides were of H, Li and He in TiO₂, SnO₂ and In₂O₃. The methods agreed far better with each other than with those. The search can miss a lower form or path, which no later method would mend, and a measured barrier can include trapping or be along a harder direction.", "methods": [{"method": "r²SCAN", "program": "dft", "how": "Plane-wave PAW DFT, on the host's r²SCAN lattice, with the supercell fixed and all atoms free. Forms were relaxed from many starts and joined by climbing-image elastic bands, in r²SCAN at 420 eV, in 90 sites with one mean-value k-point. The search then went on from its low forms and hops in 240 sites with the Γ point. In all it took 188 relaxations and 163 bands in r²SCAN. r²SCAN's barrier is from single points on the deciding structures, at 520 eV with one mean-value k-point. Those runs were made earlier, and aren't among the times below.", "known_error": "It missed 5 measured barriers in oxides by 0.42 eV on average (at worst 1.16 too low).", "doubts": ["Some of these results are doubtful; see the notes after them."], "barrier_eV": 2.27, "notes_on_the_results": {"doubts": ["The lowest form's or the saddle's largest moves, in the smaller cell and then in HSE06, add up to over 0.8 Å, so HSE06's value is less sure. That was in the earlier runs, in which HSE06 also relaxed the structures."]}}, {"method": "HSE06", "program": "dft", "how": "r²SCAN's value, plus the change from r²SCAN to HSE06 in self-consistent single points, in 90 sites at 520 eV with one mean-value k-point.", "known_error": "It missed 5 measured barriers in oxides by 0.44 eV on average (at worst 1.17 too low).", "doubts": ["Some of these results are doubtful; see the notes after them."], "barrier_eV": 2.39, "notes_on_the_results": {"doubts": ["In earlier runs, with structures that HSE06 relaxed itself, its barrier was 1.93 eV, so r²SCAN's may not suit this or the later methods."]}}, {"method": "RPA+ on r²SCAN's orbitals", "program": "dft", "how": "r²SCAN's value, plus the change from r²SCAN to exact exchange with random-phase correlation and a local short-range correction, evaluated once on r²SCAN's orbitals. That is for the whole cell of 90 sites at 500 eV, without the cores' correlation, at the one k-point (½, ½, 0).", "known_error": "It missed 5 measured barriers in oxides by 0.47 eV on average (at worst 1.16 too low). Another k-point moved its change by up to 0.24 eV in a test with a small gap, and by 0.03 or less in four others.", "barrier_eV": 2.46, "each_run_with_its_scf": ["37.0 minutes on 32 vCPUs, with 27 GiB", "36.5 minutes on 32 vCPUs, with 27 GiB"]}, {"method": "RPA+ on HSE06's orbitals", "program": "dft", "how": "HSE06's value, plus the change from HSE06 to exact exchange with random-phase correlation and a local short-range correction, evaluated once on HSE06's orbitals. That is for the whole cell of 90 sites at 500 eV, without the cores' correlation, at the one k-point (½, ½, 0).", "known_error": "It missed 5 measured barriers in oxides by 0.47 eV on average (at worst 1.16 too low). Other k-points moved its change by up to 0.05 eV in five hops in Si and Ge.", "barrier_eV": 2.49, "each_run_with_its_scf": ["41.7 minutes on 32 vCPUs, with 43 GiB", "43.6 minutes on 32 vCPUs, with 43 GiB"]}, {"method": "CCSD(T) embedded in RPA+", "program": "dft", "how": "The value in RPA+ on HSE06's orbitals, plus the change when coupled cluster with singles, doubles and perturbative triples replaces it for 60 electrons on and around 1 As, 3 O and 3 La, in the same cell and at the same k-point. It keeps about 8 to 11 virtual natural orbitals for each occupied one, with an MP2 correction for more. The rest of the crystal stays in RPA+.", "known_error": "It missed 5 measured barriers in oxides by 0.46 eV on average (at worst 1.13 too low). A larger region or more virtual orbitals moved it by up to 0.03 eV in five simple closed-shell hops.", "barrier_eV": 2.51, "each_run_with_its_scf_and_rpa": ["98.0 minutes on 32 vCPUs, with 43 GiB", "90.2 minutes on 32 vCPUs, with 43 GiB"]}], "warnings_in_those_runs": {"correlation_precision": "With these settings, the correlated method runs partly below double precision."}, "structures": {"about": "r²SCAN's places in the smaller cell, in Å, of the atoms near the change, at the minimum and then at the saddle, where like atoms are paired by nearness. The saddle needn't lie beside the minimum, so the arrows needn't show a single hop, and an atom's periodic image may be nearer to the guest than the place that is shown. A star marks CCSD(T)'s region.", "unit_cell_ang": [[3.936, 0.0, 0.0], [-1.968, 3.408, 0.0], [0.0, 0.0, 6.124]], "supercell_ang": [[-5.904, 10.225, 0.0], [-5.904, -10.225, 0.0], [0.0, 6.817, 12.248]], "atoms": ["As* 0.00 0.00 0.00 → 0.59 -0.34 0.06", "O* 1.23 0.98 -0.87 → 1.40 1.42 -1.77", "O* -0.23 -1.55 -0.87 → -0.17 -1.72 -0.61", "O* 1.14 -0.65 1.20 → 1.15 -0.81 1.61", "La* 3.31 2.61 -1.59 → 3.35 2.65 -1.62", "La* 1.60 -0.92 -2.36 → 1.56 -0.78 -2.55", "La* -0.69 2.69 -1.62 → -0.62 2.63 -1.62", "O 3.21 -1.86 -0.99 → 2.85 -1.53 -0.76", "O 1.30 3.56 -3.00 → 1.31 3.89 -3.20", "La 1.28 1.56 -4.67 → 1.32 1.66 -4.63", "O -2.59 -0.91 0.88 → -2.49 -0.88 0.87", "O -0.50 2.70 0.88 → -0.44 2.58 0.81", "O -0.69 0.40 -3.20 → -0.83 0.16 -3.15", "O 3.44 0.43 -3.09 → 3.62 0.22 -3.24", "La 1.42 1.76 1.94 → 1.37 1.78 2.05", "La -0.81 -2.11 1.94 → -0.91 -2.17 1.99", "O 3.21 2.62 0.82 → 3.15 2.58 0.82", "O -2.61 1.50 -0.92 → -2.55 1.49 -0.91", "La -2.67 -0.75 -1.62 → -2.60 -0.75 -1.60", "O -0.83 0.48 3.14 → -0.88 0.53 3.15", "La -2.54 1.47 1.50 → -2.55 1.48 1.52"]}, "run_times": ["r²SCAN single point, in the DFT code, 2 runs (91 atoms): 16 to 18 s each on 16 vCPUs (AMD EPYC).", "HSE06 single point, in the DFT code, 2 runs (91 atoms): 88 to 97 s each on 16 vCPUs (AMD EPYC).", "RPA+ single point on r²SCAN's orbitals, in the DFT code, 2 runs (91 atoms): 2,191 to 2,222 s each on 32 vCPUs (AMD EPYC).", "RPA+ single point on HSE06's orbitals, in the DFT code, 2 runs (91 atoms): 2,502 to 2,616 s each on 32 vCPUs (AMD EPYC).", "CCSD(T) within RPA+ single point on HSE06's orbitals, in the DFT code, 2 runs (91 atoms): 5,411 to 5,880 s each on 32 vCPUs (AMD EPYC)."]}